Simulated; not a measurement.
{"formula": "CuSbS2", "space_group": "Pnma", "property": "a calculation that gave no result", "of": "the paramagnet's gap, local moments and mass enhancement, from its d electrons' repulsion", "method": {"name": "DFT+DMFT, starting from the crystal as relaxed in r²SCAN+rVV10", "program": "Quantum ESPRESSO 7.5", "settings": {"double_counting": "fixed", "bands": "pbesol", "kelvin": 600, "anion_u": true}, "in_general": "Dynamical mean-field theory solves open d shells' density–density repulsion by quantum Monte Carlo, without magnetic order, spin–orbit coupling or correlations between atoms. It starts from DFT, with a fixed U lowering anions' p levels. U is from linear response (±0.5 eV), and J 70% of the atom's. Gaps are mostly within 1 eV of measurement (Fe₂O₃'s is nearly doubled), γ within about threefold. Some Mott insulators stay metallic. This calculation starts from PBEsol's bands. In our tests its gaps on r²SCAN's and PBEsol's bands differed by up to about 0.8 eV, either way. On r²SCAN's its γ was lower in 9 of 10 metals, typically by 15%, and so further below measurement in 8. On r²SCAN's bands over a third of the high-spin oxides of Mn, Fe and Co didn't settle, and so got no values. On PBEsol's, the fluoride MnF₂'s gap is 2 to 4 eV too narrow. Quantum ESPRESSO gives the bands and U. TRIQS gives the orbitals and lattice sums, and w2dynamics the Monte Carlo, which TRIQS repeats. Our own scripts run the loop, fit the self-energy, and derive gaps, masses and γ."}, "notes": ["Its times may leave out other runs that it had begun."], "structure": {"cell": {"a": 6.045, "b": 3.772, "c": 14.409}, "sites": [["Cu", "4c", 0.2458, 0.25, 0.1736], ["Sb", "4c", 0.2738, 0.25, 0.9364], ["S", "4c", 0.1216, 0.25, 0.3224], ["S", "4c", 0.378, 0.25, 0.5986]], "relaxed_in": "r²SCAN+rVV10", "starting_structure": "a measured one from the Crystallography Open Database"}, "notes_on_the_results": {"notes": ["In PBEsol without spin, the d shell of Cu has under 0.25 states in the nearest 1.5 eV of the filled bands or of the empty ones. That is this method's cut-off, so it finds no open shell to correlate."]}, "run_times": {"this_calculation": ["Quantum ESPRESSO, PBEsol ground state with its orbital projections (16 atoms): 36 s on 16 vCPUs (AMD EPYC)."]}}